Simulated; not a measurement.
{"material": "amorphous SiO₂/largely crystalline HfO₂ with an oxide layer of 75% Ti and 25% Pm", "family": "dipole layers between amorphous silica and largely crystalline hafnia", "design": {"dopant": "Ti", "codopant": "Pm", "share": 25}, "added_cations_1e14_per_cm2": {"Pm": 1.81, "Ti": 5.44}, "method": "Learned potentials made this structure. NEP89 quenched the two films, and PET-MAD relaxed them, and then, with every mass set to 25 u, melted the middle of the stack at 5000 K, held it at 3200 K for 4.5 ps, cooled it to 1400 K in 9 ps and then to 100 K, and relaxed it. r²SCAN in our DFT code at 500 eV (PAW, Γ point, dipole correction) then relaxed it for up to 12 steps, towards 0.12 eV/Å. Atoms tagged 0 stayed where the potentials put them, and those tagged 2 moved as one body. The undoped stacks' and crystalline oxides' values were calculated beforehand in our DFT code, with the same PAW files. A threshold shift is the vacuum step of a blank, which is the same stack with a layer of HfO₂, less this stack's. The learned potential is poor for open 4f shells, so it melted La in place of Pm, and only the DFT relaxation tells the two apart. There Pm is trivalent, with its 4f electrons held in the core, so their levels are left out of the gap.", "check_against_measurements": "This method missed its check: for six elements, differences between mean shifts were 0.32 V off, where 0.25 was allowed and predicting no change gives 0.44. That supports a large change's direction, and not its size. The other quantities are unchecked. No measured shift was compared for Pm. Measured with Ti alone, in other stacks: about +0.25 V for 1 nm of its oxide (Maeng et al., Applied Physics Letters 96, 082905, 2010).", "limits": "There is no silicon channel, gate metal or fixed charge, and the layer was put at the interface by hand. The potentials have no explicit long-range electrostatics. PET-MAD's energies favour large dipoles more than r²SCAN's do, so it probably exaggerates differences between layers. The slab's free faces can set its gap. The melt's height is fixed by an assumed volume for each oxide, which the added thickness mostly repeats.", "note": "This is one small glass. Its step scatters from glass to glass by 0.6 to 1.2 V, depending on the layer, so only the mean of many is a prediction. A state's shares are as our DFT code divides it among the atoms, and another division would give other shares.", "caution": "Some of these results are doubtful; see the notes after them.", "zero_of_the_shifts": "The blank only adds HfO₂ to HfO₂, which should shift nothing, yet its vacuum step lies 0.26 ± 0.05 V from that of the stack with no layer, for an unknown cause. So the zero of these shifts is unsure by about that much, and those from the blank were mostly more negative than the measured ones. This layer's mean shift is negative from the blank and positive from the stack with no layer, so the calculation doesn't show which way it moves a threshold.", "threshold_shift_of_all_cells_V": {"mean": -0.133, "standard_error": 0.073, "cells": 127, "mean_from_the_stack_with_no_layer": 0.135}, "r2SCAN": {"vacuum_step_hafnia_less_silica_eV": -1.155, "slab_gap_eV": 3.405, "highest_filled_state_shares": {"Si": 0.0, "O": 0.96, "Hf": 0.04, "Ti": 0.0, "Pm": 0.0}, "lowest_empty_state_shares": {"Si": 0.01, "O": 0.19, "Hf": 0.01, "Ti": 0.8, "Pm": 0.0}, "threshold_shift_V": -0.866, "largest_force_left_eV_per_angstrom": 0.42, "dopants": {"Pm": {"effective_coordination_number": 4.83, "oxygen_bond_angstrom": 2.33, "share_of_its_oxygens_on_Si": 0.38, "share_of_its_oxygens_on_Hf": 0.5}, "Ti": {"effective_coordination_number": 4.2, "oxygen_bond_angstrom": 1.853, "share_of_its_oxygens_on_Si": 0.33, "share_of_its_oxygens_on_Hf": 0.43}}, "Si_O_Si_bridges": 43, "oxygens_on_one_Si": 10, "O_O_bonds": 0}, "structure_from_the_learned_potentials": {"cell_angstrom": [10.5, 10.5, 29.0], "elements": "Si O O Si O O Si O O O O O O O O O O O Si Si O Si O O O O Si Si O O Si O O Si Si O Si O Si Si O O O O Si Si O O O O O O O Si Si O O O Si Si Si O O Si O O O Si O O O Si O Hf Hf O Hf O O O Hf O O Hf O O O O O O Hf Hf Hf O O O O Hf O Hf Hf O O Hf Hf O O Hf O Hf Hf O Hf O Hf O Hf O O O O O Hf O O Hf O O O Hf O O O O O O O O O O O Hf O Hf O O Ti O O Ti Ti O Ti Pm Ti O O O Ti Pm O O O O O O O", "tags": "11011001011100100110111101100100010001010000011110010010001101101000101011122212211221222112121122221112122112222112111122112212112121122122111211111111111111111111111", "positions_angstrom": [[4.308, 10.061, 11.392], [3.211, 6.542, 9.916], [6.627, 9.704, 5.426], [6.051, 3.793, 14.382], [4.706, 3.826, 11.44], [6.718, 4.893, 7.62], [4.509, 2.993, 8.333], [5.922, 2.85, 9.078], [7.6, 8.615, 7.718], [4.637, 4.577, 14.25], [5.663, 6.203, 11.872], [7.232, 10.449, 9.834], [5.556, 5.339, 5.283], [1.045, 4.351, 5.944], [4.081, 9.697, 9.838], [8.348, 3.036, 8.284], [1.243, 9.675, 5.557], [7.198, 4.648, 10.349], [1.804, 6.188, 10.7], [0.204, 8.68, 6.334], [4.871, 8.71, 12.087], [6.983, 0.73, 11.258], [9.51, 5.236, 12.334], [0.76, 7.298, 10.157], [4.457, 6.346, 7.403], [7.608, 2.179, 11.317], [6.141, 7.722, 11.781], [7.862, 9.688, 6.503], [9.864, 2.401, 6.247], [1.497, 4.599, 10.374], [4.021, 10.445, 8.443], [7.293, 3.114, 5.835], [2.915, 6.08, 5.31], [0.817, 3.192, 9.924], [3.371, 5.82, 8.465], [4.822, 3.277, 6.754], [7.117, 3.914, 8.864], [9.148, 8.71, 9.909], [1.555, 5.878, 6.199], [6.036, 4.658, 11.571], [3.652, 4.265, 8.883], [3.831, 10.454, 5.323], [1.917, 5.953, 7.781], [3.85, 1.557, 8.532], [6.113, 4.17, 6.282], [1.427, 0.435, 11.401], [6.719, 7.956, 10.28], [6.885, 4.137, 12.93], [5.374, 0.757, 11.518], [1.891, 1.73, 6.176], [5.171, 9.845, 7.461], [1.588, 1.984, 10.802], [8.015, 0.734, 6.992], [0.844, 2.901, 6.68], [7.47, 9.412, 13.765], [9.223, 9.119, 5.825], [2.683, 10.059, 7.608], [0.941, 3.118, 8.294], [0.212, 8.698, 9.538], [7.648, 8.936, 9.364], [2.395, 0.167, 6.121], [1.907, 6.058, 12.31], [7.601, 10.404, 12.514], [8.362, 2.306, 6.813], [0.998, 9.955, 10.194], [4.749, 7.971, 5.404], [0.517, 7.113, 5.942], [4.431, 6.442, 5.789], [7.136, 7.964, 13.065], [0.293, 8.938, 7.941], [9.863, 3.166, 10.59], [5.069, 9.499, 5.862], [8.381, 8.8, 18.751], [5.989, 2.142, 19.55], [8.945, 1.709, 18.161], [3.76, 9.161, 21.898], [4.877, 7.413, 22.186], [6.242, 0.41, 23.659], [1.725, 9.217, 18.231], [3.758, 5.666, 21.898], [4.875, 0.412, 22.184], [1.003, 4.225, 14.06], [3.733, 0.362, 16.571], [7.541, 9.155, 23.287], [3.76, 2.164, 21.896], [10.432, 7.345, 20.029], [9.01, 5.659, 21.898], [6.286, 2.156, 21.7], [8.685, 0.406, 23.709], [0.425, 5.8, 17.572], [8.334, 9.241, 16.675], [2.292, 9.16, 23.291], [0.858, 5.531, 19.522], [3.436, 3.913, 23.71], [7.655, 3.15, 18.947], [10.393, 3.835, 20.071], [8.685, 3.904, 23.708], [4.875, 3.914, 22.184], [8.69, 7.407, 23.715], [7.537, 2.155, 23.285], [3.806, 9.817, 18.284], [2.742, 6.441, 15.58], [2.558, 6.528, 18.827], [2.29, 2.162, 23.286], [1.854, 7.346, 17.02], [0.994, 3.912, 23.66], [9.012, 9.155, 21.897], [10.416, 9.198, 19.204], [9.247, 2.761, 13.616], [10.129, 7.407, 22.189], [10.125, 3.907, 22.185], [1.041, 9.15, 21.707], [7.54, 5.656, 23.287], [6.787, 4.576, 15.596], [6.659, 9.374, 19.626], [3.441, 7.414, 23.717], [1.479, 2.426, 19.697], [2.583, 1.047, 18.709], [0.8, 1.98, 15.475], [4.959, 0.266, 19.966], [6.288, 9.153, 21.703], [6.248, 7.407, 23.66], [1.423, 0.707, 16.901], [5.037, 3.866, 20.093], [6.244, 3.91, 23.658], [2.289, 5.662, 23.29], [10.297, 0.501, 20.033], [1.036, 2.156, 21.702], [7.714, 0.715, 16.798], [5.735, 0.877, 16.175], [6.288, 5.657, 21.702], [8.827, 3.132, 16.605], [1.038, 5.656, 21.704], [2.461, 4.138, 19.562], [7.669, 7.421, 16.21], [3.436, 0.413, 23.709], [9.009, 2.154, 21.894], [0.29, 7.723, 13.643], [0.998, 7.406, 23.665], [0.994, 0.412, 23.66], [7.522, 0.689, 19.561], [4.326, 5.688, 19.39], [5.089, 7.492, 19.987], [10.126, 0.406, 22.185], [8.913, 9.505, 14.588], [5.633, 2.323, 17.576], [9.226, 6.361, 16.633], [3.809, 8.093, 17.23], [5.86, 9.642, 17.802], [7.13, 4.223, 17.438], [10.106, 3.3, 15.14], [2.914, 0.089, 11.994], [0.26, 9.433, 14.06], [2.949, 3.88, 12.854], [0.204, 5.833, 13.488], [9.663, 5.425, 15.124], [6.445, 9.73, 14.98], [0.474, 0.161, 12.669], [8.757, 3.468, 12.032], [5.024, 6.661, 15.795], [5.419, 5.331, 17.776], [8.208, 5.504, 17.921], [1.339, 9.691, 15.451], [0.431, 2.234, 18.014], [5.838, 2.216, 14.674], [10.126, 8.01, 16.834], [10.011, 10.45, 17.45]]}, "structure_after_r2SCAN": {"cell_angstrom": [10.5, 10.5, 29.0], "elements": "Si O O Si O O Si O O O O O O O O O O O Si Si O Si O O O O Si Si O O Si O O Si Si O Si O Si Si O O O O Si Si O O O O O O O Si Si O O O Si Si Si O O Si O O O Si O O O Si O Hf Hf O Hf O O O Hf O O Hf O O O O O O Hf Hf Hf O O O O Hf O Hf Hf O O Hf Hf O O Hf O Hf Hf O Hf O Hf O Hf O O O O O Hf O O Hf O O O Hf O O O O O O O O O O O Hf O Hf O O Ti O O Ti Ti O Ti Pm Ti O O O Ti Pm O O O O O O O", "tags": "11011001011100100110111101100100010001010000011110010010001101101000101011122212211221222112121122221112122112222112111122112212112121122122111211111111111111111111111", "positions_angstrom": [[4.376, 10.147, 11.379], [3.213, 6.606, 9.866], [6.627, 9.704, 5.426], [6.497, 4.086, 14.377], [4.723, 4.05, 11.754], [6.718, 4.893, 7.62], [4.509, 2.993, 8.333], [5.912, 2.866, 9.1], [7.6, 8.615, 7.718], [5.273, 5.124, 14.534], [5.714, 6.357, 11.898], [7.21, 10.578, 9.69], [5.556, 5.339, 5.283], [1.045, 4.351, 5.944], [4.136, 9.713, 9.841], [8.348, 3.036, 8.284], [1.243, 9.675, 5.557], [7.142, 4.753, 10.286], [1.767, 6.246, 10.563], [0.204, 8.68, 6.334], [4.99, 8.842, 12.128], [7.009, 0.877, 11.113], [9.588, 5.337, 12.077], [0.665, 7.28, 10.015], [4.457, 6.346, 7.403], [7.594, 2.338, 11.224], [6.241, 7.859, 11.772], [7.862, 9.688, 6.503], [9.864, 2.401, 6.247], [1.464, 4.675, 10.309], [4.021, 10.445, 8.443], [7.293, 3.114, 5.835], [2.915, 6.08, 5.31], [0.904, 3.21, 9.914], [3.371, 5.82, 8.465], [4.822, 3.277, 6.754], [7.117, 3.914, 8.864], [9.165, 8.9, 9.914], [1.555, 5.878, 6.199], [6.098, 4.792, 11.593], [3.652, 4.265, 8.883], [3.831, 10.454, 5.323], [1.917, 5.953, 7.781], [3.85, 1.557, 8.532], [6.113, 4.17, 6.282], [1.522, 0.484, 11.348], [6.771, 8.069, 10.267], [7.134, 4.38, 12.855], [5.42, 0.863, 11.449], [1.891, 1.73, 6.176], [5.171, 9.845, 7.461], [1.667, 1.96, 10.662], [8.015, 0.734, 6.992], [0.844, 2.901, 6.68], [7.69, 9.594, 13.585], [9.223, 9.119, 5.825], [2.683, 10.059, 7.608], [0.941, 3.118, 8.294], [0.217, 8.751, 9.531], [7.671, 9.048, 9.332], [2.395, 0.167, 6.121], [1.918, 6.373, 12.153], [7.728, 10.499, 12.28], [8.362, 2.306, 6.813], [1.102, 9.916, 10.204], [4.749, 7.971, 5.404], [0.517, 7.113, 5.942], [4.431, 6.442, 5.789], [7.291, 8.089, 13.028], [0.293, 8.938, 7.941], [9.931, 3.135, 10.53], [5.069, 9.499, 5.862], [8.863, 9.041, 18.48], [6.477, 2.393, 19.245], [9.497, 1.97, 17.883], [4.249, 9.458, 21.541], [5.367, 7.71, 21.83], [6.732, 0.707, 23.302], [2.158, 9.442, 17.926], [4.248, 5.963, 21.541], [5.364, 0.709, 21.827], [1.253, 4.485, 13.9], [4.127, 0.592, 16.379], [8.03, 9.452, 22.93], [4.249, 2.461, 21.539], [10.913, 7.62, 19.684], [9.5, 5.956, 21.542], [6.776, 2.453, 21.344], [9.174, 0.703, 23.352], [0.898, 6.177, 17.143], [8.668, 9.544, 16.441], [2.782, 9.457, 22.934], [1.321, 5.845, 19.1], [3.925, 4.21, 23.354], [8.133, 3.387, 18.63], [10.915, 4.112, 19.672], [9.174, 4.201, 23.351], [5.364, 4.211, 21.827], [9.179, 7.704, 23.358], [8.027, 2.452, 22.928], [4.255, 9.994, 18.099], [3.165, 6.743, 15.035], [3.013, 6.816, 18.398], [2.779, 2.459, 22.93], [2.293, 7.718, 16.474], [1.483, 4.209, 23.303], [9.501, 9.452, 21.541], [10.874, 9.494, 18.918], [9.456, 2.838, 13.457], [10.618, 7.704, 21.833], [10.614, 4.204, 21.828], [1.53, 9.448, 21.35], [8.029, 5.953, 22.93], [7.488, 4.645, 15.524], [7.158, 9.643, 19.327], [3.931, 7.711, 23.36], [2.031, 2.709, 19.358], [3.079, 1.184, 18.565], [1.222, 1.936, 15.078], [5.464, 0.528, 19.652], [6.778, 9.45, 21.346], [6.737, 7.704, 23.304], [1.948, 0.839, 16.612], [5.543, 4.165, 19.733], [6.733, 4.207, 23.302], [2.779, 5.959, 22.933], [10.751, 0.827, 19.684], [1.526, 2.453, 21.346], [8.113, 1.035, 16.537], [6.108, 1.165, 15.965], [6.777, 5.954, 21.345], [9.569, 3.329, 16.376], [1.527, 5.953, 21.348], [2.977, 4.458, 19.204], [7.962, 7.69, 16.036], [3.925, 0.71, 23.352], [9.498, 2.452, 21.538], [0.343, 7.925, 13.361], [1.488, 7.704, 23.309], [1.483, 0.709, 23.303], [8.006, 0.941, 19.249], [4.709, 5.971, 19.081], [5.454, 7.837, 19.631], [10.615, 0.703, 21.828], [9.133, 9.749, 14.365], [5.972, 2.613, 17.339], [9.623, 6.645, 16.358], [4.227, 8.394, 16.809], [6.32, 9.851, 17.511], [7.513, 4.632, 17.35], [10.571, 3.31, 14.85], [2.972, 0.095, 11.988], [0.514, 9.542, 13.985], [3.382, 5.061, 13.355], [0.231, 6.009, 13.216], [9.839, 5.743, 14.827], [6.686, 9.934, 14.811], [0.549, 0.276, 12.618], [8.864, 3.54, 11.928], [5.699, 7.194, 15.627], [5.924, 5.76, 17.507], [8.746, 5.806, 17.764], [1.857, 9.636, 15.254], [1.06, 2.421, 17.658], [6.144, 2.522, 14.52], [10.447, 8.313, 16.359], [10.438, 10.682, 17.15]]}, "notes_on_the_results": {"known_limit": "Where our DFT code holds a lanthanide's 4f shell in the core, it uses pslibrary's PAW files with an added f projector. That projector was set by agreement with VASP, so a repeat in VASP isn't wholly independent. "}, "run_times": ["melt and quench of 2 cells with the learned potential PET-MAD, 64 runs (167 atoms): 2,032 to 8,424 s each on 4 vCPUs (AMD EPYC, Intel Xeon).", "r²SCAN relaxation in our DFT code, 128 runs (167 atoms): 123 to 1,285 s each on 16 vCPUs (AMD EPYC, Intel Xeon).", "HSE06 single point in our DFT code, 4 runs (167 atoms): 502 to 1,219 s each on 16 vCPUs (AMD EPYC, Intel Xeon)."]}